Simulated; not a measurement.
{"formula": "Pd2Pt5Sb", "space_group": "Pbam", "property": "electric field gradients and quadrupole couplings", "method": {"name": "r²SCAN", "program": "our DFT code", "known_error": "These runs use's own PAW data, which differ from the ground state's."}, "notes": ["The gradients are for atoms at rest. Vzz is the tensor's principal value of largest size. A coupling is the size of eQVzz/h, for the isotope's tabulated quadrupole moment Q (Stone, IAEA, INDC(NDS)-0833, 2021). A site's number counts its element's sites in the structure's order.", "Spin–orbit coupling is left out, which can move the gradients at and beside Pt and Sb. In our tests it moved some heavy elements' by next to nothing, and Bi's in Bi₂Se₃ by over half."], "caution": "Some of these results are doubtful; see the notes after them.", "structure": {"cell": {"a": 5.617, "b": 11.204, "c": 4.004}, "sites": [["Pd", "4g", 0.2382, 0.3775, 0], ["Pt", "2b", 0, 0, 0.5], ["Pt", "4g", 0.2359, 0.1281, 0], ["Pt", "4h", 0.0127, 0.7481, 0.5], ["Sb", "2d", 0, 0.5, 0.5]], "relaxed_in": "r²SCAN", "starting_structure": "a calculated one from the Alexandria database"}, "values": {"sites": {"Pd": {"Vzz_1e21_V_per_m2": -4.65, "asymmetry": 0.18, "isotope": "105Pd", "quadrupole_coupling_size_MHz": 74.2, "highest_NQR_line_MHz": 22.1}, "Pt1": {"Vzz_1e21_V_per_m2": 13.5, "asymmetry": 0.31, "Vzz_axis": "towards a neighbouring Sb"}, "Pt2": {"Vzz_1e21_V_per_m2": -8.76, "asymmetry": 0.21, "Vzz_axis": "at 42° to its shortest bond (to Pd)"}, "Pt3": {"Vzz_1e21_V_per_m2": 6.18, "asymmetry": 0.24, "Vzz_axis": "along b (along its bonds to Pt and Sb)"}, "Sb": {"Vzz_1e21_V_per_m2": -5.26, "asymmetry": 0.67, "isotope": "121Sb", "quadrupole_coupling_size_MHz": 69.0, "highest_NQR_line_MHz": 19.3}}}, "ground_state": {"method": "r²SCAN", "program": "our DFT code", "energy_above_hull_meV_per_atom": 39, "magnetic_order": "none"}, "notes_on_the_results": {"notes": ["By Löwdin's projections in our DFT code, Pt1's d orbitals hold 9.04 electrons, and dxy + dx²−y² − (dxz + dyz)/2 − dz² is +0.02, with z along the axis of Vzz; Pt2's d orbitals hold 9.05 electrons, and dxy + dx²−y² − (dxz + dyz)/2 − dz² is −0.01, with z along the axis of Vzz; Pt3's d orbitals hold 9.04 electrons, and dxy + dx²−y² − (dxz + dyz)/2 − dz² is +0.01, with z along the axis of Vzz. These counts move charge from anions to cations, so they compare only between sites with like neighbours, and to about 0.03 electron. A positive imbalance makes Vzz more positive, but uneven p orbitals, which aren't counted, often outweigh it.", "The gradient at Pd, Pt1, Pt2 and Pt3 is what is left of large parts that cancel. In our repeats of gradients over 0.3 × 10²¹ V/m² that passed our other checks, our DFT code's and VASP's sizes differed by over a quarter at 3 of 36 sites of Pd.", "At Pd and Sb, a coarser mesh of k-points may change the gradient by up to a quarter, or by 0.04 × 10²¹ V/m² where it is small.", "We haven't compared a gradient at Pt1, Pt2 and Pt3 with measurement, so the known error doesn't cover it."]}, "run_times": {"this_property": ["Our DFT code, r²SCAN single point with electric field gradients (16 atoms, 704 k-points): 2.9 min on 4 vCPUs (Intel Xeon).", "Our DFT code, r²SCAN single point with electric field gradients on a coarser k-mesh as a check (16 atoms, 378 k-points): 51 s on 4 vCPUs (Intel Xeon).", "Our DFT code, r²SCAN single point (16 atoms, 378 k-points): 40 s on 16 vCPUs (Intel Xeon).", "Together these used 26 vCPU-minutes."]}}